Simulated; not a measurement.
{"title": "On bare MgO(100), one Mg atom takes 2 acnac", "sort": "removal by an acid", "process": "A model of a step in thermal atomic layer etching. Materials and reagents are varied systematically, so this pair needn't be a known or workable etch.", "surface": "bare MgO(100). The reacting atom is one of the top Mg atoms, chosen for its low coordination. It starts with 5 O as neighbours.", "notation": "Each energy is that of its equation's right side less the left, so it's negative where energy is released. What isn't in square brackets is a gas. acnac is 4-iminopent-2-en-2-olate.", "series": [{"series": "On oxides, a metal atom takes 2 acnac", "what_changes": "the surface", "here": "bare MgO(100)"}, {"series": "On the (100) face of a rock-salt oxide, a metal atom takes 2 acnac", "what_changes": "the compound", "here": "MgO"}, {"series": "On bare MgO(100), one Mg atom takes 2 of an anionic ligand", "what_changes": "the ligand", "here": "acnac"}, {"series": "On bare MgO(100), one Mg atom takes one acnac after another", "what_changes": "their number", "here": 2}, {"series": "On oxides, a metal atom takes as many acnac as its valence", "what_changes": "the surface", "here": "bare MgO(100)"}], "method": {"slab": "The slab was cut from the bulk crystal, with 3 planes, of which the lowest is held. Its back is bare and relaxed. For this record DFT relaxed all but the 32 held atoms of the slab's 96 (Mg₄₈O₄₈), in a periodic cell of 11.87 by 11.87 Å at 90° (1.41 nm²) that is 25 Å high.", "dft": "Plane-wave PAW DFT in our DFT code, with a cutoff of 570 eV (around which the plane waves fade out), the Γ point alone, Gaussian smearing of 0.02 eV and a dipole correction. Each gas is one molecule in a box, at the same cutoff. Structures were converged on r²SCAN+rVV10's own forces, to 0.03 eV/Å unless a doubt says otherwise, by our optimiser, in which a learned potential only chooses the next point. Each energy is then a single point with a search for lower electronic states, magnetic ones included. The values in HSE06-D3(BJ), rev-vdW-DF2, RPBE and ωB97M-V are such single points on r²SCAN+rVV10's structures, and not those methods' own minima or saddles. RPBE has no dispersion term, so can put a state that dispersion binds, as it does a large adsorbed molecule, far too high.", "search": "Each changed surface was searched with the potential PET-MAD-S 1.6, learned from r²SCAN without spin, with D3(BJ) added, in 432 to 576 relaxations from random starts, short hot dynamics, ligands placed anew, hops of anions and hops of protons. Only forms in which every ligand is whole and bonded to the reacting atom, and no other metal atom has moved by over 1.6 Å, were counted. Those counts include a deeper search, from new starts and with more moves of anions, for the surface with 1 acnac on its Mg atom and 1 H on its O atoms, the surface with 2 acnac on its Mg atom and 2 H on its O atoms and the surface without its Mg atom and with 2 H in its place. The vacancy was also searched without the limit on moves, which gained 0.1 eV at most. Molecules' shapes and spins were searched with the learned potential OrbMol-v2. DFT relaxed the lowest one or few of each, and its own lowest is given. A lower form may exist.", "crystal": "The bulk crystal is MgO in the space group Fm-3m, relaxed in r²SCAN+rVV10, with a 8×8×8 mesh of k-points."}, "known_errors": ["This sort missed our check against whether acetylacetone etches oxide powders continuously, a little or not at all, which tests only an order. Over 9 cases, the energy of an atom's whole removal from one flat face in r²SCAN+rVV10 put 7 of 20 like pairs (35%) in the measured order, where the mark was 75% and chance gives 50%. So these energies alone don't tell which oxides an acid etches. No other acid was tested. Split afterwards, 4 of 6 pairs of one valence were right, but only 3 of the other 14. The likely reason is that these energies lack the entropy of the gas that is used up, and so favour a metal that takes more ligands.", "A search with twice the effort and another seed led DFT to a form of one of the changed surfaces over 0.1 eV lower in 11 of 46 repeated cases (by up to 1.33 eV). Those repeats were made without any deeper search. On halides, slabs with 1.5 to 2.1 times the atoms changed 12 cases' energies by 0.076 eV on average (2.1% of their mean size), and by at most 0.22. VASP, on the same structures and where it found the same total moments, changed 26 cases' energies by 0.035 eV on average (1.3% of their mean size), and by at most 0.18. A finer k-mesh changed 24 cases' energies by 0.007 eV on average (0.2% of their mean size), and by at most 0.08.", "With two or more ligands on the atom, one search alone can miss a far lower form. ", "Molecules and crystals passed our check of the changes between like cases, against measured or tabulated enthalpies, which include the vibrations that these energies lack. r²SCAN+rVV10's mean errors, with their shares of the enthalpies' mean size, were 0.17 eV (5%) for 19 sublimations of halides, 0.10 eV (9%) for 13 gaseous dimers and adducts, 0.31 eV (33%) for 9 gas reactions that each exchange two to four F for Cl (half of it from InF₃ alone) and 0.33 eV (35%) for 4 reactions that form gaseous acetylacetonates. In the first two groups its values mostly lie above the enthalpies. On r²SCAN+rVV10's structures the four shares were 4, 8, 50 and 52% in HSE06-D3(BJ); 11, 10, 39 and 46% in rev-vdW-DF2; 43, 42, 41 and 53% in RPBE; 4, 5, 35 and 24% in ωB97M-V.", "Energies are electronic ones, extrapolated to no smearing, with no zero-point, thermal or entropy terms and no spin–orbit coupling. They hold for this slab and coverage, and the slab's size wasn't varied for this case.", "These are differences between minima. No barrier was calculated, nor any decomposition of the ligands, and each gas is the one written molecule, though some would condense or form larger ones."], "values": [{"quantity": "energy to take up the last ligand from its acid", "definition": "[the surface with 1 acnac on its Mg atom and 1 H on its O atoms] + Hacnac → [the surface with 2 acnac on its Mg atom and 2 H on its O atoms]", "eV": {"r²SCAN+rVV10": -1.33, "HSE06-D3(BJ)": -1.38, "rev-vdW-DF2": -1.05, "RPBE": 0.17, "ωB97M-V": -1.37}, "agreement": "The 4 methods with dispersion agree on the sign, and span 0.33 eV, or 25% of r²SCAN+rVV10's value. RPBE, without dispersion, has the opposite sign to r²SCAN+rVV10."}, {"quantity": "energy for the atom to leave with its ligands", "definition": "[the surface with 2 acnac on its Mg atom and 2 H on its O atoms] → [the surface without its Mg atom and with 2 H in its place] + Mg(acnac)₂", "eV": {"r²SCAN+rVV10": 2.84, "HSE06-D3(BJ)": 3.33, "rev-vdW-DF2": 2.34, "RPBE": 0.23, "ωB97M-V": 2.91}, "agreement": "The 4 methods with dispersion agree on the sign, and span 0.99 eV, or 35% of r²SCAN+rVV10's value. RPBE, without dispersion, has the same sign as r²SCAN+rVV10."}, {"quantity": "energy of the whole removal from this site", "definition": "[the starting surface] + 2 Hacnac → [the surface without its Mg atom and with 2 H in its place] + Mg(acnac)₂", "eV": {"r²SCAN+rVV10": 0.52, "HSE06-D3(BJ)": 0.79, "rev-vdW-DF2": 0.57, "RPBE": 0.56, "ωB97M-V": 0.54}, "agreement": "The 4 methods with dispersion agree on the sign, and span 0.27 eV, or 52% of r²SCAN+rVV10's value. RPBE, without dispersion, has the same sign as r²SCAN+rVV10."}, {"quantity": "energy of the whole removal from the bulk crystal", "definition": "[one Mg atom's share of the bulk crystal] + 2 Hacnac → Mg(acnac)₂ + H₂O", "eV": {"r²SCAN+rVV10": 0.97, "HSE06-D3(BJ)": 1.16, "rev-vdW-DF2": 0.83, "RPBE": 0.34, "ωB97M-V": 0.93}, "agreement": "The 4 methods with dispersion agree on the sign, and span 0.33 eV, or 34% of r²SCAN+rVV10's value. RPBE, without dispersion, has the same sign as r²SCAN+rVV10."}], "notes": ["In the search for the surface with 1 acnac on its Mg atom and 1 H on its O atoms, the learned potential met a form 0.14 eV below its own lowest, in which a proton went back to a ligand or to a metal atom, and which DFT didn't calculate. That form was passed over, so the state may be metastable.", "With 2 acnac, the Mg atom has moved 3.0 Å from its site, and is already partly removed."], "states": {"about": "All of these are r²SCAN+rVV10's, unless a key names another method. An atom's number is its place in the cell, and a bonded neighbour is any atom within about 1.3 times the sum of the covalent radii. A slab's gap and edges are those of the whole thin slab at its k-points, surface states and underside included, so they aren't the material's own. Where a molecule has no bound empty level, its LUMO is a state of its box. The dipole is the whole cell's, and is positive where its positive end is on top. Numbers differ from state to state. Positions are those of the reacting atom, its ligands and their bonded neighbours, or of the atoms around a vacancy, with the vacuum along +z.", "each": [{"state": "the starting surface", "formula": "Mg₄₈O₄₈", "bonded_neighbours_Å": {"Mg74": "O58 2.08, O90 2.10, O89 2.10, O85 2.10, O86 2.10"}, "bonds_that_tie_it_to_the_surface_Å": {"Mg74": [2.08, 2.1, 2.1, 2.1, 2.1]}, "bader_charges_e": {"Mg74": 1.74}, "gap_eV": {"r²SCAN+rVV10": 4.09, "HSE06-D3(BJ)": 4.89}, "band_edges_from_the_vacuum_eV": {"r²SCAN+rVV10": {"highest_filled": -5.45, "lowest_empty": -1.36}, "HSE06-D3(BJ)": {"highest_filled": -6.1, "lowest_empty": -1.22}}, "dipole_e_Å": 0.0, "positions_Å": "O58 5.91 2.96 8.12; Mg74 5.91 2.96 10.20; O85 4.43 1.48 10.24; O86 4.43 4.44 10.24; O89 7.40 1.48 10.24; O90 7.40 4.44 10.24"}, {"state": "the surface with 1 acnac on its Mg atom and 1 H on its O atoms", "formula": "Mg₄₈C₅H₉NO₄₉", "other_starts_relaxed_by_dft_lie_higher_by_eV": [0.0, 0.11, 0.3], "bonded_neighbours_Å": {"Mg74": "O85 2.04, O86 2.11, O89 2.16, O58 2.23, O90 2.27, N104 2.17", "H97": "O90 0.99"}, "bonds_that_tie_it_to_the_surface_Å": {"Mg74": [2.04, 2.11, 2.16, 2.23, 2.27]}, "ligands'_bonds_to_metal_atoms_Å": ["acnac: O98–Mg75 2.01, N104–Mg74 2.17"], "rise_from_its_starting_place_Å": 0.18, "bader_charges_e": {"Mg74": 1.75, "O98": -1.34, "N104": -1.33, "sum over the ligands": -0.9}, "gap_eV": {"r²SCAN+rVV10": 3.46, "HSE06-D3(BJ)": 4.01}, "dipole_e_Å": -0.06}, {"state": "the surface with 2 acnac on its Mg atom and 2 H on its O atoms", "formula": "Mg₄₈C₁₀H₁₈N₂O₅₀", "other_starts_relaxed_by_dft_lie_higher_by_eV": [0.0, 0.09, 0.35, 0.38, 0.42, 0.43], "bonded_neighbours_Å": {"Mg74": "O86 1.96, O98 2.02, O113 2.03, N104 2.07, N119 2.10", "H97": "O90 0.97", "H128": "O85 0.97"}, "bonds_that_tie_it_to_the_surface_Å": {"Mg74": [1.96]}, "ligands'_bonds_to_metal_atoms_Å": ["acnac: O98–Mg74 2.02, O98–Mg75 2.18, N104–Mg74 2.07", "acnac: O113–Mg70 2.21, O113–Mg74 2.03, N119–Mg71 2.53, N119–Mg74 2.10"], "rise_from_its_starting_place_Å": 2.11, "bader_charges_e": {"Mg74": 1.74, "O98": -1.37, "N104": -1.35, "O113": -1.37, "N119": -1.39, "sum over the ligands": -1.86}, "gap_eV": {"r²SCAN+rVV10": 3.08, "HSE06-D3(BJ)": 4.11}, "band_edges_from_the_vacuum_eV": {"r²SCAN+rVV10": {"highest_filled": -4.88, "lowest_empty": -1.81}, "HSE06-D3(BJ)": {"highest_filled": -5.54, "lowest_empty": -1.44}}, "dipole_e_Å": 0.38, "positions_Å": "Mg70 2.84 3.01 10.29; Mg71 2.88 5.98 10.26; Mg74 4.46 4.44 12.31; Mg75 5.87 6.04 10.30; O85 4.42 1.44 10.27; O86 4.34 4.54 10.35; O90 7.47 4.46 10.23; H97 6.82 3.87 10.64; O98 5.96 5.78 12.46; C99 7.05 5.70 13.16; C100 7.71 7.01 13.48; C101 7.61 4.51 13.59; C102 7.05 3.22 13.41; C103 7.90 2.03 13.74; N104 5.84 3.03 12.94; H105 7.80 7.59 12.56; H106 8.69 6.89 13.95; H107 7.06 7.57 14.15; H108 8.56 4.57 14.11; H109 7.36 1.33 14.38; H110 8.13 1.50 12.81; H111 8.84 2.30 14.23; H112 5.63 2.04 12.88; O113 2.90 3.16 12.50; C114 1.81 3.31 13.15; C115 1.06 2.05 13.47; C116 1.30 4.54 13.56; C117 1.91 5.80 13.36; C118 1.17 7.02 13.83; N119 3.08 5.94 12.78; H120 0.95 1.48 12.54; H121 1.66 1.44 14.15; H122 0.08 2.24 13.92; H123 0.35 4.53 14.09; H124 1.82 7.64 14.45; H125 0.90 7.61 12.95; H126 0.27 6.78 14.39; H127 3.38 6.91 12.77; H128 5.08 2.11 10.49"}, {"state": "Hacnac", "formula": "C₅H₉NO", "bonded_neighbours_Å": {"H1": "N8 1.02"}, "bader_charges_e": {"H1": 0.51, "O2": -1.21, "N8": -1.28}}, {"state": "the surface without its Mg atom and with 2 H in its place", "formula": "Mg₄₇H₂O₄₈", "other_starts_relaxed_by_dft_lie_higher_by_eV": [0.28], "bonded_neighbours_Å": {"H96": "O84 0.97", "H97": "O89 0.97", "O89": "H97 0.97, Mg78 2.12, Mg42 2.19, Mg74 2.20, Mg77 2.20", "O84": "H96 0.97, Mg69 2.12, Mg37 2.19, Mg70 2.20, Mg73 2.20", "O58": "Mg10 2.01, Mg42 2.04, Mg37 2.04, Mg38 2.06, Mg41 2.06", "O88": "Mg76 2.01, Mg73 2.05, Mg77 2.05, Mg41 2.10", "O85": "Mg71 2.01, Mg70 2.05, Mg74 2.05, Mg38 2.10"}, "gap_eV": {"r²SCAN+rVV10": 3.96, "HSE06-D3(BJ)": 4.78}, "dipole_e_Å": 0.04, "positions_Å": "O58 5.91 2.96 8.05; O84 4.41 1.46 10.28; O85 4.33 4.55 10.27; O88 7.50 1.37 10.27; O89 7.42 4.46 10.28; H96 5.07 2.12 10.54; H97 6.75 3.80 10.54"}, {"state": "Mg(acnac)₂", "formula": "MgC₁₀H₁₆N₂O₂", "bonded_neighbours_Å": {"Mg1": "O2 1.93, O17 1.93, N8 2.04, N23 2.04"}, "bader_charges_e": {"Mg1": 1.75, "O2": -1.34, "N8": -1.36, "O17": -1.33, "N23": -1.36}, "homo_lumo_gap_eV": {"r²SCAN+rVV10": 3.62, "HSE06-D3(BJ)": 4.39}, "positions_Å": "Mg1 8.78 10.48 11.16; O2 9.87 10.31 12.75; C3 9.91 11.09 13.76; C4 10.89 10.70 14.84; C5 9.13 12.23 13.93; C6 8.17 12.73 13.02; C7 7.46 13.99 13.44; N8 7.88 12.17 11.87; H9 10.67 9.69 15.18; H10 10.89 11.38 15.68; H11 11.90 10.67 14.40; H12 9.27 12.80 14.84; H13 8.18 14.79 13.64; H14 6.77 14.34 12.68; H15 6.91 13.82 14.37; H16 7.17 12.70 11.38; O17 9.58 10.56 9.41; C18 9.36 9.80 8.40; C19 10.16 10.11 7.17; C20 8.46 8.74 8.39; C21 7.65 8.31 9.46; C22 6.78 7.10 9.20; N23 7.62 8.88 10.64; H24 11.22 10.05 7.41; H25 9.94 9.44 6.34; H26 9.96 11.14 6.87; H27 8.38 8.17 7.46; H28 7.41 6.22 9.08; H29 6.08 6.93 10.01; H30 6.22 7.22 8.27; H31 6.97 8.41 11.26"}, {"state": "H₂O", "formula": "H₂O", "bonded_neighbours_Å": {"H1": "O2 0.96"}, "bader_charges_e": {"H1": 0.57, "O2": -1.14}}]}, "run_times": ["r²SCAN+rVV10 relaxation in our DFT code, with the learned potential PET-MAD choosing the steps, 16 runs (96 to 128 atoms): 30 to 225 s each on 16 vCPUs (AMD EPYC, Intel Xeon).", "r²SCAN+rVV10 single point in our DFT code, with a search for lower electronic states, 16 runs (96 to 128 atoms): 42 to 257 s each on 16 vCPUs (AMD EPYC, Intel Xeon).", "search for low forms with the learned potential PET-MAD and D3(BJ), 8 runs (97 to 128 atoms): 1,243 to 4,629 s each on 16 vCPUs (AMD EPYC, Intel Xeon).", "search for low forms with the learned potential PET-MAD and D3(BJ) (96 atoms): 1,757 s on 32 vCPUs (AMD EPYC).", "rev-vdW-DF2 single point in our DFT code, with a search for lower electronic states, 5 runs (96 to 128 atoms): 24 to 134 s each on 16 vCPUs (AMD EPYC, Intel Xeon).", "RPBE single point in our DFT code, with a search for lower electronic states, 5 runs (96 to 128 atoms): 19 to 92 s each on 16 vCPUs (AMD EPYC, Intel Xeon).", "HSE06-D3(BJ) single point in our DFT code, with a search for lower electronic states (96 atoms): 13 s on one H100.", "ωB97M-V single point in our DFT code, with a search for lower electronic states, 3 runs (96 to 97 atoms): 21 to 29 s each on one H200.", "HSE06-D3(BJ) single point in our DFT code, with a search for lower electronic states, 2 runs (112 to 128 atoms): 253 to 275 s each on 16 vCPUs (AMD EPYC).", "ωB97M-V single point in our DFT code, with a search for lower electronic states, 2 runs (112 to 128 atoms): 645 to 998 s each on 16 vCPUs (AMD EPYC, Intel Xeon).", "search for a molecule's low forms with the learned potential OrbMol-v2, 3 runs (3 to 31 atoms): 8 to 220 s each on 8 vCPUs (AMD EPYC, Intel Xeon).", "r²SCAN+rVV10 relaxation of a molecule in our DFT code, with the learned potential OrbMol-v2 choosing the steps, 3 runs (3 to 31 atoms): 14 to 77 s each on 16 vCPUs (AMD EPYC, Intel Xeon).", "r²SCAN+rVV10 single point of a molecule in our DFT code, with a search for lower electronic states, 2 runs (3 to 16 atoms): 32 to 53 s each on 8 vCPUs (AMD EPYC).", "rev-vdW-DF2 single point of a molecule in our DFT code, with a search for lower electronic states, 2 runs (3 to 16 atoms): 18 to 33 s each on 8 vCPUs (AMD EPYC).", "RPBE single point of a molecule in our DFT code, with a search for lower electronic states, 2 runs (3 to 16 atoms): 11 to 18 s each on 8 vCPUs (AMD EPYC).", "HSE06-D3(BJ) single point of a molecule in our DFT code, with a search for lower electronic states (16 atoms): 19 s on one H200.", "ωB97M-V single point of a molecule in our DFT code, with a search for lower electronic states (16 atoms): 20 s on one H200.", "HSE06-D3(BJ) single point in our DFT code, with a search for lower electronic states, 2 runs (97 atoms): 15 to 19 s each on one H200.", "r²SCAN+rVV10 single point of a molecule in our DFT code, with a search for lower electronic states (31 atoms): 84 s on 16 vCPUs (AMD EPYC).", "rev-vdW-DF2 single point of a molecule in our DFT code, with a search for lower electronic states (31 atoms): 44 s on 16 vCPUs (AMD EPYC).", "RPBE single point of a molecule in our DFT code, with a search for lower electronic states (31 atoms): 24 s on 16 vCPUs (AMD EPYC).", "HSE06-D3(BJ) single point of a molecule in our DFT code, with a search for lower electronic states (31 atoms): 96 s on 16 vCPUs (AMD EPYC).", "a run of our DFT code that needed more memory (31 atoms): 251 s on 16 vCPUs (Intel Xeon).", "ωB97M-V single point of a molecule in our DFT code, with a search for lower electronic states (31 atoms): 93 s on 32 vCPUs (AMD EPYC).", "HSE06-D3(BJ) single point of a molecule in our DFT code, with a search for lower electronic states (3 atoms): 20 s on 8 vCPUs (AMD EPYC).", "ωB97M-V single point of a molecule in our DFT code, with a search for lower electronic states (3 atoms): 66 s on 8 vCPUs (AMD EPYC).", "r²SCAN+rVV10 single point of the bulk crystal in our DFT code, with a search for lower electronic states (2 atoms): 5 s on 16 vCPUs (AMD EPYC).", "rev-vdW-DF2 single point of the bulk crystal in our DFT code, with a search for lower electronic states (2 atoms): 4 s on 16 vCPUs (AMD EPYC).", "RPBE single point of the bulk crystal in our DFT code, with a search for lower electronic states (2 atoms): 4 s on 16 vCPUs (AMD EPYC).", "HSE06-D3(BJ) single point of the bulk crystal in our DFT code, with a search for lower electronic states (2 atoms): 14 s on one H200.", "ωB97M-V single point of the bulk crystal in our DFT code, with a search for lower electronic states (2 atoms): 16 s on one H100."]}